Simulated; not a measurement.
{"formula": "Cu2BeSiS4", "space_group": "I-42m", "property": "point defect", "of": {"defect": "Be on Cu's site"}, "method": {"name": "HSE06 supercell at one k-point, with the atoms held where r²SCAN left them after a search in PBEsol, and corrected for its size", "program": "VASP 6.6.1, with our DFT code for the band gap and the permittivities, and pydefect 0.10.1 for the correction"}, "notes": ["Charges from +1 to −1 were calculated, in a supercell of 48 atoms whose images lie 9.5 Å apart. There, at one mean-value k-point, away from Γ, VASP relaxed eleven defect structures with PBEsol, and then, with r²SCAN, the best at each charge that the defect held. A relaxation stops, often at its first step in the second functional, once it is predicted to gain under 4 meV more in the first or 8 meV in the second, and that gain is counted. One that runs out of steps may have up to 50 meV left. The size correction (after Kumagai and Oba) uses a static permittivity of 8.3 to 8.8 by axis.", "Only the nearest neighbours are listed, so longer bonds may be left out.", "The remaining notes are on the crystal's structure and ground state.", "r²SCAN puts Cu's and Ag's filled d levels too high, so such a compound's gap is typically 0.6 to 1.1 eV too narrow, and can close."], "caution": "Some of these results are doubtful; see the notes after them.", "values": {"host_band_gap_eV": 2.71, "stable_charges": [1, 0, -1], "transition_levels": [{"charges": "+1/0", "above_valence_band_eV": 2.19, "below_conduction_band_eV": 0.52}, {"charges": "0/-1", "above_valence_band_eV": 2.24, "below_conduction_band_eV": 0.47}]}, "structure": {"cell": {"a": 5.005, "c": 10.596}, "sites": [["Cu", "4d", 0, 0.5, 0.25], ["Be", "2a", 0, 0, 0], ["Si", "2b", 0, 0, 0.5], ["S", "8i", 0.2493, 0.2493, 0.1158]], "relaxed_in": "r²SCAN", "starting_structure": "a calculated one, made by putting other elements into a structure from the Materials Project or the Crystallography Open Database and relaxing it with the learned potential PET-OMat"}, "ground_state": {"method": "r²SCAN", "program": "our DFT code", "energy_above_hull_meV_per_atom": 35, "magnetic_order": "none"}, "notes_on_the_results": {"notes": ["VASP then ran HSE06 on four of the defect's structures and on the perfect cell, with the atoms held. Those are the states that were stable in r²SCAN or might become so, and the hybrid hasn't tested any other charge. The valence-band top is the perfect cell's highest level, moved by r²SCAN's step from its k-point to the true top, and the gap of 2.7 eV is HSE06's by our DFT code.", "As the Fermi level rises through the gap, the defect's charge goes from +1 to 0, then −1. (+1/0) lies 2.19 eV above the valence-band top and 0.52 eV below the conduction-band bottom. (0/−1) lies 2.24 eV above the valence-band top and 0.47 eV below the conduction-band bottom.", "Counting from the valence-band top, the study from r²SCAN's energies, in the same gap, has (+1/0) at 1.93 eV; (0/−1) unsettled at 2.61 eV. That study's energy at a charge of 0 isn't plain r²SCAN's, whose self-interaction tends to spread a carrier. The trapped electron's energy is taken from its orbital, as calculated in the same structure without that carrier. Not all of that study's levels are settled.", "At a charge of +1, it has 4 S at 2.15 Å, where Cu had 4 S at 2.27 Å. At a charge of 0, with one unpaired electron and 58% of the atoms' spin on one Si and one S, it has 4 S at 2.06 to 2.19 Å, where Cu had 4 S at 2.27 Å. At a charge of −1, it has 4 S at 2.00 to 2.22 Å, where Cu had 4 S at 2.27 Å.", "With self-interaction taken out, the study in r²SCAN traps an electron 0.78 eV from the conduction-band bottom, at a charge of 0. Methods can differ by half an eV or more on such a carrier, even on one structure.", "The charge 0 is stable by only 0.03 eV, which is within this method's error, so it may not be stable at all. HSE06 often makes so wide a gap too narrow, by a few tenths of an eV or, in the widest, by over 2 eV, so levels may lie further from one edge or both than is given, and one just inside the true gap may be missed.", "The remaining notes are on the crystal's structure and ground state.", "The crystal lies 35 meV per atom above another structure of this formula, one from our own calculations in space group I-4."], "on_the_method": {"known_error": "This sort of defect wasn't checked systematically, but donors' levels deeper than 0.1 eV were 0.3 eV from measured ones on average, and anion vacancies' 0.5 eV."}}, "run_times": {"this_property": ["Our DFT code, r²SCAN single point (8 atoms, 75 k-points): 7 s on 4 vCPUs (AMD EPYC).", "Our DFT code, HSE06 single point with band energies (8 atoms, 75 k-points, bands at 4 k-points): 46 s on 16 vCPUs (AMD EPYC).", "Our DFT code, r²SCAN single point with band energies (8 atoms, 147 k-points, bands at 4 k-points): 11 s on 4 vCPUs (AMD EPYC).", "Our DFT code, r²SCAN DFPT Γ-point phonons, permittivity and Born charges with their ground state (8 atoms, 128 k-points, further k-points of its own for the field's response): 20 s on 16 vCPUs (AMD EPYC).", "pydefect, finite-size charge corrections, 20 runs: 2 to 4 s each on 4 vCPUs (AMD EPYC), summing to 55 s.", "Its runs, timed or not, include those on the perfect crystal, and the semilocal search for the defect's structures."]}}